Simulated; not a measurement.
{"formula": "Sc2O2S", "space_group": "P-3m1", "property": "band gap under pressure", "method": {"name": "r²SCAN, from cells of slightly less and more volume with the shape and atoms relaxed, at 0 K", "program": "dft", "known_error": "In our tests of r²SCAN on nine mostly stiff crystals without moments, the gap's dE/d ln V was on average 1.0 eV from the measured one and its dE/dP 7 meV per GPa, though a soft crystal's error per GPa can be many times that."}, "notes": ["The remaining notes are on the crystal's structure and ground state.", "The gap in r²SCAN is typically 20 to 30% too narrow, by our tests."], "values": {"gap_slope_with_pressure_meV_per_GPa": 17.1, "gap_slope_with_log_volume_eV": -2.55, "least_direct_gap_slope_with_log_volume_eV": -2.2, "hydrostatic_bulk_modulus_GPa": 149}, "structure": {"cell": {"a": 3.531, "c": 6.257}, "sites": [["Sc", "2d", "1/3", "2/3", 0.2866], ["O", "2d", "1/3", "2/3", 0.6294], ["S", "1a", 0, 0, 0]], "relaxed_in": "r²SCAN", "starting_structure": "a calculated one from the Alexandria database"}, "ground_state": {"method": "r²SCAN", "program": "dft", "energy_above_hull_meV_per_atom": 7, "band_gap_eV": 2.37, "magnetic_order": "none"}, "notes_on_the_results": {"notes": ["With 2% less and more volume (steps of 0.02 in ln V), and the shape and atoms relaxed, the pressure changes by +3.11 and −2.86 GPa, which is a bulk modulus of 149 GPa. Each 1% of volume changes a by 0.34% and c by 0.33%.", "The r²SCAN gap changes by +50 meV when squeezed and by −52 meV when stretched, so dE/d ln V is −2.55 eV and dE/dP is 17.1 meV per GPa.", "The least direct gap changes by +42 meV when squeezed and by −46 meV when stretched, so its dE/d ln V is −2.20 eV and its dE/dP is 14.7 meV per GPa.", "The remaining notes are on the crystal's structure and ground state.", "The crystal lies 7 meV per atom above another structure of this formula, a measured one (COD 1537470) in space group P6_3/mmc."]}, "run_times": {"this_property": ["r²SCAN relaxation in a fixed cell, 5 runs (5 atoms, 648 k-points): from 8 s (1 step) to 12 s (4 steps) on 4 vCPUs (AMD EPYC), summing to 51 s.", "r²SCAN single point with band energies, 3 runs (5 atoms, 196 k-points, bands at 64 k-points): 5 to 6 s each on 4 vCPUs (AMD EPYC), summing to 17 s.", "Together these used 4.5 vCPU-minutes."]}}